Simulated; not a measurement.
{"formula": "LaFeIn5", "space_group": "P4/mmm", "property": "plasma frequency and Fermi velocity", "method": {"name": "r²SCAN", "program": "The DFT code and BoltzTraP2 26.3.1", "known_error": "In our tests on 28 metals, its plasma frequencies missed the measured ones by 13% in the median and were mostly too high, most of all in the magnets Fe and FeSn, at 1.7 and 2.6 times the measured."}, "notes": ["BoltzTraP2 interpolated the bands from 990 irreducible k-points. The sums over the Fermi surface are at 300 K, without spin–orbit coupling. The plasma frequency is Drude's, unscreened. All electrons are taken to have one mean free path λ, which isn't calculated. Correlations that make electrons heavier are left out.", "These are the figures of the magnetic order that is given, and can change much with that order.", "The remaining notes are on the crystal's structure and ground state.", "r²SCAN puts the magnetic metals Cr, Fe and Co too low in energy beside many of their compounds, so one that has been made can seem unstable, most of all where that element is among its competing phases.", "r²SCAN can give a metal moments that are too large, or that the real one lacks, and can choose the wrong order."], "structure": {"cell": {"a": 4.702, "c": 7.73}, "sites": [["La", "1a", 0, 0, 0], ["Fe", "1b", 0, 0, 0.5], ["In", "1c", 0.5, 0.5, 0], ["In", "4i", 0, 0.5, 0.3094]], "relaxed_in": "r²SCAN", "starting_structure": "a calculated one from the Alexandria database"}, "values": {"plasma_frequency_eV": 2.97, "rms_fermi_velocity_1e5_m_per_s": 5.06, "resistivity_times_mean_free_path_1e-16_ohm_m2": 30.4, "lowest_plasma_frequency_eV": 2.87, "highest_plasma_frequency_eV": 3.15, "resistivity_times_mean_free_path_along_best_axis_1e-16_ohm_m2": 29.1, "resistivity_times_mean_free_path_along_worst_axis_1e-16_ohm_m2": 31.1}, "ground_state": {"method": "r²SCAN", "program": "dft", "energy_above_hull_meV_per_atom": 39, "magnetic_order": "antiferromagnetic"}, "notes_on_the_results": {"notes": ["The plasma frequency is 2.87 eV in the ab plane and 3.15 along c, with a root mean square of 2.97. On their own k-mesh, these sums have 0.32 states per eV and atom at the Fermi level.", "The resistivity times λ is 31.1 × 10⁻¹⁶ Ω m² in the ab plane and 29.1 along c, with a harmonic mean of 30.4."]}, "run_times": {"this_property": ["r²SCAN single point with band energies, 10 runs (14 atoms, 256 k-points, spin-polarised): from 17 s (bands at 27 k-points) to 1.7 min (bands at 320 k-points) on 16 vCPUs (AMD EPYC), summing to 11 min.", "BoltzTraP2, band interpolation and Boltzmann transport, 5 runs (14 atoms): from 3 s (12 bands, 27 irreducible k-points) to 12 s (14 bands, 990 irreducible k-points) on 4 vCPUs (AMD EPYC), summing to 35 s.", "Together these used 2.9 vCPU-hours."]}}